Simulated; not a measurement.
{"series": "H-MoSeTe (Se–Mo–Te from the bottom) on one layer, parallel, on a common lattice", "what_changes": "the lower layer", "about": "These values are gathered from the members' own records, and the series may have further members that aren't given here. A pair of members is compared in the methods that have both. The methods disagree on it if two put it in opposite orders, each by more than any stated margin, and it's otherwise too close to tell if one is within that margin. Signs are counted likewise. A percentage is null where the mean size is within the margin. Agreement between methods doesn't show that they're right.", "quantities": [{"quantity": "the size of the change in the potential's step between the two hollow stackings, in mV", "methods_and_checks": ["Plane-wave PAW DFT in VASP, for free-standing layers with static nuclei, each in its method's own structure. Any values in HSE06 or the RPA are instead single points on the r²SCAN+rVV10 structures. Each layer's type of structure is assumed, and it may never have been made in that form. r²SCAN+rVV10's steps are 10% off measured ones in bilayers and 20% in thicker stacks, for BN and dichalcogenides. It puts MoS₂'s above those of WS₂, MoSe₂ and WSe₂, where the one study of all four puts it lowest. Barriers, binding energies and gaps weren't checked against measurements, and the one wall's width that was is 51% too large. "], "members": [{"member": "H-MoSeTe (Se–Mo–Te from the bottom)", "r²SCAN+rVV10": 102.1, "LDA": 141.7, "HSE06-D3(BJ)": 98.9}, {"member": "H-MoSeTe (Te–Mo–Se from the bottom)", "r²SCAN+rVV10": 135.0, "LDA": 192.9, "HSE06-D3(BJ)": 131.1}], "agreement": {"margin": 1.0, "all methods": {"on_each_member's_sign": {"agree": 2, "disagree": 0}, "on_each_pair's_order": {"agree": 1, "disagree": 0}}, "LDA against r²SCAN+rVV10": {"on_each_member's_sign": {"agree": 2, "disagree": 0}, "on_each_pair's_order": {"agree": 1, "disagree": 0}, "mean_difference": 48.8, "mean_absolute_difference_as_percent_of_the_mean_size": 41.1, "mean_absolute_difference_in_changes_between_members_as_percent_of_their_mean_size": 55.6}, "HSE06-D3(BJ) against r²SCAN+rVV10": {"on_each_member's_sign": {"agree": 2, "disagree": 0}, "on_each_pair's_order": {"agree": 1, "disagree": 0}, "mean_difference": -3.55, "mean_absolute_difference_as_percent_of_the_mean_size": 3.0, "mean_absolute_difference_in_changes_between_members_as_percent_of_their_mean_size": 2.1}}}, {"quantity": "the barrier to sliding out of the lower hollow, in meV per cell"}, {"quantity": "the binding energy, in meV/Å²"}, {"quantity": "the spacing in the lower hollow, in Å", "methods_and_checks": ["Plane-wave PAW DFT in VASP, for free-standing layers with static nuclei, each in its method's own structure. Any values in HSE06 or the RPA are instead single points on the r²SCAN+rVV10 structures. Each layer's type of structure is assumed, and it may never have been made in that form. r²SCAN+rVV10's steps are 10% off measured ones in bilayers and 20% in thicker stacks, for BN and dichalcogenides. It puts MoS₂'s above those of WS₂, MoSe₂ and WSe₂, where the one study of all four puts it lowest. Barriers, binding energies and gaps weren't checked against measurements, and the one wall's width that was is 51% too large. "], "members": [{"member": "H-MoSeTe (Se–Mo–Te from the bottom)", "r²SCAN+rVV10": 3.376, "LDA": 3.13}, {"member": "H-MoSeTe (Te–Mo–Se from the bottom)", "r²SCAN+rVV10": 3.162, "LDA": 2.937}], "agreement": {"margin": 0.005, "all methods": {"on_each_member's_sign": {"agree": 2, "disagree": 0}, "on_each_pair's_order": {"agree": 1, "disagree": 0}}, "LDA against r²SCAN+rVV10": {"on_each_member's_sign": {"agree": 2, "disagree": 0}, "on_each_pair's_order": {"agree": 1, "disagree": 0}, "mean_difference": -0.236, "mean_absolute_difference_as_percent_of_the_mean_size": 7.2, "mean_absolute_difference_in_changes_between_members_as_percent_of_their_mean_size": 9.8}}}, {"quantity": "the gap in the hollow that is lower in r²SCAN+rVV10, in eV", "methods_and_checks": ["Plane-wave PAW DFT in VASP, for free-standing layers with static nuclei, each in its method's own structure. Any values in HSE06 or the RPA are instead single points on the r²SCAN+rVV10 structures. Each layer's type of structure is assumed, and it may never have been made in that form. r²SCAN+rVV10's steps are 10% off measured ones in bilayers and 20% in thicker stacks, for BN and dichalcogenides. It puts MoS₂'s above those of WS₂, MoSe₂ and WSe₂, where the one study of all four puts it lowest. Barriers, binding energies and gaps weren't checked against measurements, and the one wall's width that was is 51% too large. "], "members": [{"member": "H-MoSeTe (Se–Mo–Te from the bottom)", "r²SCAN+rVV10": 0.791, "LDA": 0.811, "HSE06": 1.083}, {"member": "H-MoSeTe (Te–Mo–Se from the bottom)", "r²SCAN+rVV10": 0.743, "LDA": 0.455, "HSE06": 1.102}], "agreement": {"margin": 0.02, "all methods": {"on_each_member's_sign": {"agree": 2, "disagree": 0}, "on_each_pair's_order": {"agree": 0, "disagree": 0, "too_close_to_tell": 1}}, "LDA against r²SCAN+rVV10": {"on_each_member's_sign": {"agree": 2, "disagree": 0}, "on_each_pair's_order": {"agree": 1, "disagree": 0}, "mean_difference": -0.134, "mean_absolute_difference_as_percent_of_the_mean_size": 20.1, "mean_absolute_difference_in_changes_between_members_as_percent_of_their_mean_size": 641.7}, "HSE06 against r²SCAN+rVV10": {"on_each_member's_sign": {"agree": 2, "disagree": 0}, "on_each_pair's_order": {"agree": 0, "disagree": 0, "too_close_to_tell": 1}, "mean_difference": 0.326, "mean_absolute_difference_as_percent_of_the_mean_size": 42.4, "mean_absolute_difference_in_changes_between_members_as_percent_of_their_mean_size": 139.6}}}]}